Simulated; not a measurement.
{"formula": "Zn2TeSe", "space_group": "P-4m2", "property": "point defect", "of": {"defect": "Se on Zn's site"}, "method": {"name": "HSE06 supercell at one k-point, with the atoms held where r²SCAN+rVV10 left them after a search in PBEsol, and corrected for its size", "program": "VASP 6.6.1, with our DFT code for the band gap and the permittivities, and pydefect 0.10.1 for the correction", "known_error": "This sort of defect wasn't checked systematically, but donors' levels deeper than 0.1 eV were 0.3 eV from measured ones on average, and anion vacancies' 0.5 eV."}, "notes": ["Charges from +4 to −2 were calculated, in a supercell of 48 atoms whose images lie 11.0 Å apart. There, at one mean-value k-point, away from Γ, VASP relaxed 27 defect structures with PBEsol, and then, with r²SCAN+rVV10, the best at each charge that the defect held. A relaxation stops, often at its first step in the second functional, once it is predicted to gain under 4 meV more in the first or 8 meV in the second, and that gain is counted. One that runs out of steps may have up to 50 meV left. The size correction (after Kumagai and Oba) uses a static permittivity of 9.9 to 10.1 by axis.", "Only the nearest neighbours are listed, so longer bonds may be left out.", "The remaining notes are on the crystal's structure and ground state.", "The gap in r²SCAN+rVV10 is typically 20 to 30% too narrow, by our tests.", "With spin–orbit coupling a gap in r²SCAN+rVV10 is usually too narrow, so it needn't be nearer the real one than the gap without."], "caution": "The crystal's structure or ground state is in some doubt; see the notes after the results.", "structure": {"cell": {"a": 4.152, "c": 5.847}, "sites": [["Zn", "2g", 0, 0.5, 0.2686], ["Te", "1a", 0, 0, 0], ["Se", "1c", 0.5, 0.5, 0.5]], "relaxed_in": "r²SCAN+rVV10", "starting_structure": "an ordered model of a disordered alloy, made by putting other elements into a structure from the Materials Project or the Crystallography Open Database and relaxing it with the learned potential PET-OMat"}, "values": {"host_band_gap_eV": 1.99, "stable_charges": [1, 0, -2], "transition_levels": [{"charges": "+1/0", "above_valence_band_eV": 0.16, "below_conduction_band_eV": 1.83}, {"charges": "0/-2", "above_valence_band_eV": 1.47, "below_conduction_band_eV": 0.52}]}, "ground_state": {"method": "r²SCAN+rVV10", "program": "our DFT code", "energy_above_hull_meV_per_atom": 25, "magnetic_order": "none"}, "repeats": [{"of": "the study of a defect in HSE06", "report": ["Our DFT code repeated one HSE06 run for each charge that counts, on the structure that was picked from VASP's runs, with its own PAW files. Counting from the valence-band top, it has (+1/0) at 0.15 eV (0.16 eV); (0/−2) at 1.47 eV (1.47 eV). VASP's values are in brackets. The gap, the step from the supercell's k-point to the true valence-band top and the permittivity weren't repeated. Our DFT code's orbitals weren't examined, so VASP's runs decide which states count."], "run_times": {"this_calculation": ["Our DFT code, HSE06 single point, 6 runs (48 atoms, 1 k-point): from 57 s (charged cell) to 2.2 min (spin-polarised, charged cell) on 16 vCPUs (AMD EPYC), summing to 8.7 min.", "pydefect, finite-size charge corrections, 4 runs: 2 s each on 4 vCPUs (Intel Xeon), summing to 8 s.", "Our DFT code, r²SCAN+rVV10 single point with band energies (4 atoms, 245 k-points, bands at 26 k-points): 8 s on 4 vCPUs (AMD EPYC).", "Together these used 2.3 vCPU-hours."]}}], "notes_on_the_results": {"notes": ["VASP then ran HSE06 on five of the defect's structures and on the perfect cell, with the atoms held. Those are the states that were stable in r²SCAN or might become so, and the hybrid hasn't tested any other charge. The valence-band top is the perfect cell's highest level, moved by r²SCAN's step from its k-point to the true top, and the gap of 2.0 eV is HSE06's by our DFT code. These values leave out spin–orbit coupling, which narrows the ground state's gap by 0.23 eV.", "As the Fermi level rises through the gap, the defect's charge goes from +1 to 0, then −2. (+1/0) lies 0.16 eV above the valence-band top and 1.83 eV below the conduction-band bottom. (0/−2) lies 1.47 eV above the valence-band top and 0.52 eV below the conduction-band bottom. It takes more than one electron at once (negative U), and there the charge −1 lies 0.15 eV higher.", "Counting from the valence-band top, the study from r²SCAN+rVV10's energies, in the same gap, has (+1/0) at 0.20 eV; (0/−2) at 1.38 eV.", "At a charge of +1, with one unpaired electron and 61% of the atoms' spin on two Se, it has 2 Se at 2.63 to 3.17 Å and 2 Te at 2.68 Å, where Zn had 2 Se at 2.48 Å and 2 Te at 2.60 Å, and lies 0.5 Å off the site. At a charge of 0, it has 1 Se at 2.64 Å and 2 Te at 2.66 to 2.68 Å, where Zn had 2 Se at 2.48 Å and 2 Te at 2.60 Å, and lies 1.0 Å off the site. At a charge of −2, it has 1 Se at 2.40 Å, 1 Zn at 2.41 Å and 1 Te at 3.03 Å, where Zn had 2 Se at 2.48 Å and 2 Te at 2.60 Å, and lies 1.7 Å off the site, and one Se atom has moved 1.2 Å away from the defect's site.", "The remaining notes are on the crystal's structure and ground state.", "Another structure of this formula, one from Alexandria in space group I-42d, lies 11 meV per atom below the crystal."]}, "run_times": {"this_property": ["Our DFT code, r²SCAN single point, 2 runs (4 atoms): 8 s (96 k-points) and 14 s (392 k-points) on 4 vCPUs (Intel Xeon).", "Our DFT code, r²SCAN single point with band energies, 3 runs (4 atoms): from 7 s (96 k-points, bands at 3 k-points) to 19 s (96 k-points, bands at 78 k-points) on 4 vCPUs (Intel Xeon), summing to 35 s.", "Our DFT code, HSE06 single point with band energies (4 atoms, 108 k-points, bands at 1 k-point): 13 s on 16 vCPUs (AMD EPYC).", "Our DFT code, r²SCAN DFPT Γ-point phonons, permittivity and Born charges with their ground state (4 atoms, 150 k-points, 968-point k-mesh for the density and further k-points of its own for the field's response): 1.9 min on 4 vCPUs (Intel Xeon).", "pydefect, finite-size charge corrections, 29 runs: 2 to 3 s each on 4 vCPUs (Intel Xeon), summing to 64 s.", "Its runs, timed or not, include those on the perfect crystal, and the semilocal search for the defect's structures."]}}